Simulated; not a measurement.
{"material": "amorphous SiO₂/largely crystalline HfO₂ with an oxide layer of 50% Ta and 50% W, at 3.6×10¹⁴ cations/cm²", "family": "thinner and thicker dipole layers between amorphous silica and largely crystalline hafnia", "design": {"dopant": "W", "codopant": "Ta", "share": 50, "cations": 4}, "added_cations_1e14_per_cm2": {"Ta": 1.81, "W": 1.81}, "method": "Learned potentials made this structure. NEP89 quenched the two films, and PET-MAD relaxed them, and then, with every mass set to 25 u, melted the middle of the stack at 5000 K, held it at 3200 K for 4.5 ps, cooled it to 1400 K in 9 ps and then to 100 K, and relaxed it. r²SCAN at 500 eV (PAW, Γ point, dipole correction) then relaxed it for up to 12 steps, towards 0.12 eV/Å. Atoms tagged 0 stayed where the potentials put them, and those tagged 2 moved as one body. The undoped stacks' and crystalline oxides' values were calculated beforehand in the DFT code, with the same PAW files. A threshold shift is the vacuum step of a blank, which is the same stack with a layer of HfO₂, less this stack's. The blank's layer has as many cations as this one. What HSE06 adds to the blank is taken from a blank with eight. No cell was tested for whether bonds still join the silica to the hafnia.", "check_against_measurements": "At this dose the method failed its check. With La, Al and Y, mean shifts from the blank were 0.165 V off, where predicting no shift gives 0.166, though the three came out in the measured order. From the stack with no layer, which wasn't the check's zero, they were 0.05 V off. The measured values were interpolated or scaled from other doses, and the other elements and quantities are unchecked at this one. Measured with Ta alone, in other stacks: about +0.1 V from a cap of unknown dose (Sato et al., VLSI Symposium 2008). No measured shift was compared for W.", "limits": "There is no silicon channel, gate metal or fixed charge, and the layer was put at the interface by hand. The potentials have no explicit long-range electrostatics. PET-MAD's energies favour large dipoles more than r²SCAN's do, so it probably exaggerates differences between layers. The slab's free faces can set its gap. The melt's height is fixed by an assumed volume for each oxide, which the added thickness mostly repeats.", "note": "This is one small glass. Its step scatters from glass to glass by 0.6 to 1.2 V, depending on the layer, so only the mean of many is a prediction. A state's shares are as the DFT code divides it among the atoms, and another division would give other shares.", "zero_of_the_shifts": "The blank only adds HfO₂ to HfO₂, which should shift nothing, yet its vacuum step lies 0.21 ± 0.05 V from that of the stack with no layer, for an unknown cause. So the zero of these shifts is unsure by about that much, and those from the blank were mostly more negative than the measured ones. This layer's mean shift is negative from the blank and positive from the stack with no layer, so the calculation doesn't show which way it moves a threshold.", "threshold_shift_of_all_cells_V": {"mean": -0.165, "standard_error": 0.078, "cells": 126, "mean_from_the_stack_with_no_layer": 0.047}, "r2SCAN": {"vacuum_step_hafnia_less_silica_eV": -0.645, "slab_gap_eV": 2.997, "highest_filled_state_shares": {"O": 0.95, "Si": 0.01, "Hf": 0.03, "W": 0.0, "Ta": 0.01}, "lowest_empty_state_shares": {"O": 0.38, "Si": 0.01, "Hf": 0.03, "W": 0.58, "Ta": 0.0}, "threshold_shift_V": -1.197, "largest_force_left_eV_per_angstrom": 0.054, "dopants": {"Ta": {"effective_coordination_number": 5.85, "oxygen_bond_angstrom": 1.991, "share_of_its_oxygens_on_Si": 0.0, "share_of_its_oxygens_on_Hf": 1.0}, "W": {"effective_coordination_number": 4.35, "oxygen_bond_angstrom": 1.827, "share_of_its_oxygens_on_Si": 0.11, "share_of_its_oxygens_on_Hf": 0.67}}, "Si_O_Si_bridges": 47, "oxygens_on_one_Si": 2, "O_O_bonds": 0}, "structure_from_the_learned_potentials": {"cell_angstrom": [10.5, 10.5, 29.0], "elements": "O Si O Si O O O Si Si Si Si O O O O O O O Si O O O O O O O O Si Si O O O Si Si Si Si O O O O O Si O Si Si O O Si O O O Si Si Si O O Si O O O O O O O O O O Si Si O O Si O O O Hf Hf O O O O Hf Hf O O Hf O O O Hf Hf O Hf O O O O O O Hf Hf Hf O Hf Hf O O O O O O O O O Hf Hf Hf O O O O Hf Hf O O O Hf O O Hf O Hf Hf O Hf O O O O Hf O O O O O W O W O Ta O O O O O O O O Ta", "tags": "000111001000100001110011001000101100001100001110000111111100111110111110122111221122221221111121112222111211111111122221222222111121212122122222111111111111111", "positions_angstrom": [[5.39, 8.342, 6.067], [2.246, 3.444, 6.151], [2.34, 6.485, 8.135], [2.142, 8.829, 11.855], [9.178, 5.359, 10.906], [6.027, 9.668, 12.757], [1.194, 2.421, 5.433], [0.856, 8.887, 6.649], [7.851, 4.729, 10.263], [4.861, 2.137, 6.765], [2.404, 6.354, 6.506], [0.125, 1.775, 7.758], [10.056, 9.868, 10.288], [1.341, 10.381, 6.212], [5.27, 7.155, 8.382], [6.27, 3.005, 6.777], [5.158, 4.375, 8.625], [3.108, 3.596, 10.16], [0.7, 0.455, 10.823], [5.652, 5.579, 17.853], [3.773, 2.955, 5.858], [7.704, 4.504, 8.661], [8.642, 9.881, 13.084], [4.089, 5.638, 11.389], [3.962, 6.274, 6.137], [1.108, 8.76, 8.246], [2.194, 7.774, 10.595], [6.443, 4.4, 7.63], [5.823, 9.786, 6.68], [7.312, 9.922, 6.092], [7.611, 0.162, 10.786], [1.628, 7.661, 5.911], [5.6, 5.635, 11.985], [6.467, 2.867, 11.82], [0.986, 2.712, 8.738], [5.941, 8.342, 9.238], [6.418, 5.698, 6.638], [5.719, 9.681, 8.309], [2.13, 10.237, 11.073], [0.782, 8.874, 12.793], [4.353, 1.982, 8.316], [0.433, 1.247, 6.255], [5.031, 0.62, 6.207], [8.786, 10.09, 6.644], [10.274, 10.131, 13.285], [5.147, 8.438, 10.628], [3.53, 8.617, 12.678], [1.553, 7.498, 9.148], [9.752, 8.802, 6.381], [9.444, 0.815, 5.792], [1.853, 4.984, 5.815], [2.868, 4.583, 11.429], [0.143, 5.257, 10.26], [5.09, 8.443, 12.249], [0.09, 0.886, 12.26], [3.059, 3.9, 12.874], [7.344, 0.025, 12.384], [5.328, 2.512, 10.73], [0.121, 3.906, 9.385], [8.699, 10.322, 8.26], [7.584, 8.383, 9.58], [5.692, 7.021, 12.818], [6.631, 5.689, 10.738], [0.215, 6.633, 9.44], [1.2, 1.708, 9.971], [2.088, 3.343, 7.749], [1.369, 5.162, 11.33], [8.508, 9.759, 9.74], [4.492, 3.12, 9.452], [7.767, 3.271, 10.979], [6.933, 1.638, 12.863], [5.295, 6.881, 6.78], [1.885, 0.534, 16.49], [7.733, 0.448, 23.563], [7.405, 9.198, 21.75], [4.529, 5.627, 19.533], [7.184, 0.405, 18.074], [0.754, 7.416, 19.906], [10.174, 0.453, 23.512], [4.876, 9.204, 21.553], [8.374, 9.133, 17.821], [1.938, 3.903, 18.191], [1.042, 3.948, 22.038], [2.482, 3.947, 23.565], [4.923, 7.452, 23.512], [8.879, 5.698, 23.138], [8.742, 0.444, 19.53], [7.733, 3.948, 23.567], [2.156, 2.198, 21.751], [9.8, 2.223, 19.383], [7.176, 7.51, 18.112], [3.493, 0.386, 19.788], [7.352, 2.32, 15.12], [6.006, 0.438, 19.895], [2.483, 0.447, 23.564], [8.18, 5.654, 17.95], [4.822, 2.43, 14.833], [0.769, 0.531, 19.791], [7.405, 2.199, 21.751], [3.627, 5.697, 23.139], [3.628, 9.196, 23.138], [6.292, 3.949, 22.04], [3.448, 7.367, 19.616], [9.786, 5.711, 19.403], [9.778, 9.171, 19.389], [2.155, 9.198, 21.75], [3.419, 3.962, 19.715], [6.018, 7.402, 19.838], [8.69, 3.957, 19.638], [0.728, 3.899, 19.862], [2.137, 1.897, 14.18], [6.039, 4.037, 19.865], [0.428, 2.413, 17.677], [3.205, 7.438, 16.232], [4.529, 2.16, 19.499], [1.042, 0.448, 22.039], [8.879, 2.198, 23.14], [10.174, 3.953, 23.509], [10.128, 2.205, 21.554], [5.896, 9.223, 17.96], [7.734, 7.448, 23.564], [1.043, 7.448, 22.036], [8.878, 9.198, 23.139], [2.483, 7.446, 23.562], [10.127, 9.207, 21.553], [10.126, 5.707, 21.553], [4.636, 9.185, 19.482], [2.167, 3.597, 16.013], [0.01, 0.047, 14.783], [1.972, 7.443, 18.197], [2.155, 5.697, 21.75], [0.592, 1.776, 15.598], [6.292, 7.448, 22.039], [0.704, 5.726, 17.936], [6.292, 0.447, 22.038], [8.296, 2.288, 17.939], [7.405, 5.697, 21.752], [10.174, 7.453, 23.509], [3.163, 9.226, 18.047], [3.628, 2.197, 23.14], [4.878, 2.204, 21.556], [4.923, 3.952, 23.511], [4.924, 0.45, 23.51], [4.876, 5.707, 21.555], [8.703, 7.442, 19.615], [3.285, 3.212, 14.583], [2.944, 2.098, 18.189], [4.523, 6.256, 16.326], [6.008, 7.219, 16.101], [2.075, 0.271, 18.29], [5.984, 4.179, 12.711], [6.992, 3.867, 16.256], [3.24, 5.558, 17.777], [0.721, 9.126, 18.0], [4.227, 5.061, 15.029], [5.84, 2.276, 18.038], [7.137, 0.712, 16.073], [9.283, 2.5, 15.038], [7.205, 3.878, 18.165]]}, "structure_after_r2SCAN": {"cell_angstrom": [10.5, 10.5, 29.0], "elements": "O Si O Si O O O Si Si Si Si O O O O O O O Si O O O O O O O O Si Si O O O Si Si Si Si O O O O O Si O Si Si O O Si O O O Si Si Si O O Si O O O O O O O O O O Si Si O O Si O O O Hf Hf O O O O Hf Hf O O Hf O O O Hf Hf O Hf O O O O O O Hf Hf Hf O Hf Hf O O O O O O O O O Hf Hf Hf O O O O Hf Hf O O O Hf O O Hf O Hf Hf O Hf O O O O Hf O O O O O W O W O Ta O O O O O O O O Ta", "tags": "000111001000100001110011001000101100001100001110000111111100111110111110122111221122221221111121112222111211111111122221222222111121212122122222111111111111111", "positions_angstrom": [[5.39, 8.342, 6.067], [2.246, 3.444, 6.151], [2.34, 6.485, 8.135], [2.141, 8.79, 11.834], [9.147, 5.348, 10.894], [5.994, 9.611, 12.737], [1.194, 2.421, 5.433], [0.856, 8.887, 6.649], [7.823, 4.691, 10.275], [4.861, 2.137, 6.765], [2.404, 6.354, 6.506], [0.125, 1.775, 7.758], [10.042, 9.834, 10.274], [1.341, 10.381, 6.212], [5.27, 7.155, 8.382], [6.27, 3.005, 6.777], [5.158, 4.375, 8.625], [3.088, 3.578, 10.146], [0.68, 0.425, 10.826], [5.491, 5.174, 17.935], [3.773, 2.955, 5.858], [7.704, 4.504, 8.661], [8.596, 9.752, 12.961], [4.026, 5.495, 11.582], [3.962, 6.274, 6.137], [1.108, 8.76, 8.246], [2.24, 7.755, 10.568], [6.443, 4.4, 7.63], [5.823, 9.786, 6.68], [7.312, 9.922, 6.092], [7.556, 0.126, 10.728], [1.628, 7.661, 5.911], [5.574, 5.541, 12.053], [6.471, 2.812, 11.838], [0.986, 2.712, 8.738], [5.941, 8.342, 9.238], [6.418, 5.698, 6.638], [5.719, 9.681, 8.309], [2.116, 10.211, 11.069], [0.753, 8.774, 12.713], [4.353, 1.982, 8.316], [0.433, 1.247, 6.255], [5.031, 0.62, 6.207], [8.786, 10.09, 6.644], [10.216, 9.991, 13.23], [5.15, 8.389, 10.627], [3.516, 8.566, 12.671], [1.553, 7.498, 9.148], [9.752, 8.802, 6.381], [9.444, 0.815, 5.792], [1.853, 4.984, 5.815], [2.804, 4.446, 11.498], [0.129, 5.246, 10.282], [5.072, 8.374, 12.248], [0.054, 0.799, 12.272], [2.882, 3.581, 12.857], [7.303, -0.048, 12.321], [5.326, 2.512, 10.73], [0.121, 3.906, 9.385], [8.699, 10.322, 8.26], [7.586, 8.348, 9.548], [5.678, 6.962, 12.825], [6.565, 5.594, 10.768], [0.224, 6.63, 9.472], [1.163, 1.694, 9.978], [2.088, 3.343, 7.749], [1.341, 5.11, 11.363], [8.501, 9.728, 9.724], [4.488, 3.121, 9.456], [7.768, 3.226, 10.989], [6.905, 1.539, 12.835], [5.295, 6.881, 6.78], [1.576, 0.132, 16.589], [7.542, -0.025, 23.636], [7.214, 8.725, 21.822], [4.346, 5.158, 19.61], [7.009, -0.072, 18.147], [0.56, 6.948, 19.971], [9.982, -0.02, 23.585], [4.685, 8.732, 21.626], [8.208, 8.66, 17.891], [1.753, 3.453, 18.264], [0.851, 3.475, 22.111], [2.291, 3.474, 23.638], [4.732, 6.98, 23.584], [8.687, 5.226, 23.211], [8.563, -0.018, 19.595], [7.542, 3.475, 23.64], [1.964, 1.725, 21.824], [9.617, 1.778, 19.452], [7.008, 7.032, 18.208], [3.296, -0.098, 19.861], [7.179, 1.931, 15.217], [5.813, -0.035, 19.95], [2.292, -0.026, 23.637], [8.03, 5.184, 18.036], [4.664, 2.043, 14.743], [0.584, 0.08, 19.83], [7.214, 1.727, 21.824], [3.436, 5.225, 23.212], [3.437, 8.724, 23.211], [6.101, 3.477, 22.113], [3.258, 6.898, 19.667], [9.616, 5.247, 19.483], [9.597, 8.702, 19.464], [1.964, 8.725, 21.823], [3.23, 3.497, 19.791], [5.828, 6.935, 19.918], [8.494, 3.494, 19.738], [0.542, 3.443, 19.939], [1.981, 1.51, 14.18], [5.852, 3.588, 19.938], [0.193, 2.11, 17.718], [3.019, 6.959, 16.29], [4.322, 1.686, 19.574], [0.85, -0.024, 22.112], [8.688, 1.726, 23.213], [9.982, 3.481, 23.582], [9.936, 1.732, 21.627], [5.729, 8.737, 18.029], [7.542, 6.975, 23.637], [0.851, 6.976, 22.109], [8.687, 8.725, 23.212], [2.291, 6.974, 23.636], [9.935, 8.735, 21.626], [9.935, 5.234, 21.626], [4.458, 8.714, 19.546], [2.02, 3.171, 16.033], [-0.129, -0.221, 14.759], [1.796, 6.972, 18.257], [1.964, 5.224, 21.823], [0.432, 1.475, 15.664], [6.101, 6.976, 22.112], [0.544, 5.273, 18.018], [6.1, -0.025, 22.111], [8.104, 1.83, 18.028], [7.214, 5.225, 21.825], [9.982, 6.98, 23.582], [3.008, 8.765, 18.075], [3.436, 1.724, 23.213], [4.686, 1.731, 21.629], [4.732, 3.48, 23.584], [4.732, -0.023, 23.584], [4.685, 5.234, 21.628], [8.511, 6.979, 19.699], [3.118, 2.829, 14.559], [2.734, 1.626, 18.268], [4.348, 5.794, 16.391], [5.817, 6.754, 16.134], [1.891, -0.22, 18.358], [5.994, 4.094, 12.762], [6.788, 3.443, 16.36], [3.09, 5.073, 17.83], [0.555, 8.641, 18.081], [4.062, 4.637, 15.049], [5.641, 1.829, 18.125], [6.967, 0.31, 16.15], [9.105, 2.15, 15.102], [7.023, 3.418, 18.276]]}, "run_times": ["melt and quench of 2 cells with the learned potential PET-MAD, 64 runs (159 atoms): 2,509 to 5,052 s each on 4 vCPUs (AMD EPYC, Intel Xeon).", "r²SCAN relaxation, 128 runs (159 atoms): 104 to 680 s each on 16 vCPUs (AMD EPYC, Intel Xeon).", "HSE06 single point, 4 runs (159 atoms): 399 to 726 s each on 16 vCPUs (AMD EPYC)."]}